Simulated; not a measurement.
{"material": "amorphous SiO₂/largely crystalline HfO₂ with an oxide layer of 50% Sc and 50% W", "family": "dipole layers between amorphous silica and largely crystalline hafnia", "design": {"dopant": "W", "codopant": "Sc", "share": 50}, "added_cations_1e14_per_cm2": {"Sc": 3.63, "W": 3.63}, "method": "Learned potentials made this structure. NEP89 quenched the two films, and PET-MAD relaxed them, and then, with every mass set to 25 u, melted the middle of the stack at 5000 K, held it at 3200 K for 4.5 ps, cooled it to 1400 K in 9 ps and then to 100 K, and relaxed it. r²SCAN at 500 eV (PAW, Γ point, dipole correction) then relaxed it for up to 12 steps, towards 0.12 eV/Å. Atoms tagged 0 stayed where the potentials put them, and those tagged 2 moved as one body. The undoped stacks' and crystalline oxides' values were calculated beforehand in the DFT code, with the same PAW files. A threshold shift is the vacuum step of a blank, which is the same stack with a layer of HfO₂, less this stack's.", "check_against_measurements": "This method missed its check: for six elements, differences between mean shifts were 0.32 V off, where 0.25 was allowed and predicting no change gives 0.44. That supports a large change's direction, and not its size. The other quantities are unchecked. Measured with Sc alone, in other stacks: −0.05 V for a whole film of its oxide, with fixed charge taken out (Adachi et al., ECS Transactions 11(4), 157, 2007). No measured shift was compared for W.", "limits": "There is no silicon channel, gate metal or fixed charge, and the layer was put at the interface by hand. The potentials have no explicit long-range electrostatics. PET-MAD's energies favour large dipoles more than r²SCAN's do, so it probably exaggerates differences between layers. The slab's free faces can set its gap. The melt's height is fixed by an assumed volume for each oxide, which the added thickness mostly repeats.", "note": "This is one small glass. Its step scatters from glass to glass by 0.6 to 1.2 V, depending on the layer, so only the mean of many is a prediction. A state's shares are as the DFT code divides it among the atoms, and another division would give other shares.", "zero_of_the_shifts": "The blank only adds HfO₂ to HfO₂, which should shift nothing, yet its vacuum step lies 0.26 ± 0.05 V from that of the stack with no layer, for an unknown cause. So the zero of these shifts is unsure by about that much, and those from the blank were mostly more negative than the measured ones. This layer's mean shift is negative from the blank and positive from the stack with no layer, so the calculation doesn't show which way it moves a threshold.", "threshold_shift_of_all_cells_V": {"mean": -0.121, "standard_error": 0.074, "cells": 128, "mean_from_the_stack_with_no_layer": 0.144}, "r2SCAN": {"vacuum_step_hafnia_less_silica_eV": -1.044, "slab_gap_eV": 2.922, "highest_filled_state_shares": {"O": 0.95, "Si": 0.0, "Hf": 0.05, "W": 0.0, "Sc": 0.0}, "lowest_empty_state_shares": {"O": 0.36, "Si": 0.0, "Hf": 0.06, "W": 0.58, "Sc": 0.0}, "threshold_shift_V": -0.616, "largest_force_left_eV_per_angstrom": 0.116, "dopants": {"Sc": {"effective_coordination_number": 4.36, "oxygen_bond_angstrom": 2.042, "share_of_its_oxygens_on_Si": 0.22, "share_of_its_oxygens_on_Hf": 0.44}, "W": {"effective_coordination_number": 4.73, "oxygen_bond_angstrom": 1.847, "share_of_its_oxygens_on_Si": 0.15, "share_of_its_oxygens_on_Hf": 0.55}}, "Si_O_Si_bridges": 43, "oxygens_on_one_Si": 10, "O_O_bonds": 0}, "structure_from_the_learned_potentials": {"cell_angstrom": [10.5, 10.5, 30.0], "elements": "O O O O O O Si O O O O Si O Si O O O O O O Si Si O O O Si O O Si Si O O Si O O O Si Si O O O Si O Si O Si O O O O O Si Si Si O O Si Si O Si O Si O Si O O O Si O O O Si O Hf Hf O O Hf O Hf Hf O O Hf O O Hf O O O O O Hf Hf Hf O O O O O O Hf O Hf O O O Hf O Hf O Hf Hf Hf O O Hf O O O O O O Hf O O O O O O O O Hf O O O Hf Hf O O Hf Hf O O O W O O O O O Sc O Sc O W O W O O W O O Sc O O O O Sc O", "tags": "01110010100100101010101110010100001011001011010001100111001001001101110112221122112222222111111122212222122211122111112121111222112112212122211111111111111111111111111111", "positions_angstrom": [[5.513, 0.102, 5.655], [9.525, 0.786, 9.942], [0.28, 5.101, 14.005], [6.588, 7.202, 10.422], [1.048, 9.253, 6.418], [4.401, 6.578, 8.543], [4.347, 3.412, 9.756], [0.268, 1.223, 5.614], [8.145, 0.311, 12.182], [9.171, 1.807, 7.6], [7.974, 6.078, 5.485], [6.982, 0.186, 13.292], [6.774, 4.021, 6.464], [9.333, 6.546, 8.227], [0.219, 0.551, 12.295], [2.059, 8.61, 8.732], [9.635, 8.991, 11.061], [5.366, 3.629, 8.545], [9.166, 6.515, 9.796], [2.837, 3.448, 9.105], [5.215, 7.63, 9.513], [8.251, 4.642, 6.264], [4.939, 4.487, 10.864], [5.956, 4.152, 13.279], [9.992, 3.492, 15.986], [6.03, 10.327, 8.669], [4.247, 4.987, 6.501], [6.405, 0.229, 10.154], [10.263, 1.562, 8.752], [2.424, 8.568, 10.312], [8.074, 7.434, 7.672], [4.642, 2.486, 6.246], [9.298, 1.867, 5.98], [9.106, 3.44, 5.542], [1.949, 2.16, 11.24], [2.879, 0.58, 6.154], [5.821, 1.379, 11.135], [10.48, 7.952, 11.985], [4.71, 0.629, 8.128], [7.489, 8.835, 5.559], [3.569, 10.123, 18.506], [4.408, 0.924, 6.538], [1.353, 7.616, 11.138], [1.845, 0.713, 11.916], [7.22, 0.104, 7.615], [0.067, 4.994, 15.597], [5.75, 8.758, 8.432], [9.016, 5.047, 7.653], [2.831, 7.26, 6.598], [4.469, 1.965, 10.501], [2.262, 10.083, 10.84], [1.318, 0.357, 6.534], [1.547, 7.996, 7.324], [1.54, 3.355, 10.208], [1.483, 5.148, 16.327], [0.969, 4.527, 11.15], [7.268, 7.373, 6.239], [4.265, 6.544, 6.921], [5.616, 0.686, 12.575], [5.257, 3.793, 6.933], [1.049, 0.831, 8.071], [6.281, 4.11, 11.739], [5.643, 7.14, 6.279], [7.098, 10.354, 6.003], [6.823, 2.654, 11.239], [4.013, 8.147, 10.496], [0.276, 7.023, 7.607], [9.475, 0.066, 11.36], [9.239, 6.782, 12.139], [0.268, 2.979, 9.294], [8.124, 0.929, 5.342], [8.014, 6.542, 10.923], [4.106, 7.799, 19.658], [0.424, 1.861, 24.228], [0.425, 7.116, 24.226], [5.677, 3.014, 24.649], [9.485, 2.104, 21.031], [0.984, 10.09, 14.537], [9.178, 8.265, 24.651], [9.176, 9.7, 23.122], [0.187, 6.062, 20.402], [9.226, 9.95, 20.989], [2.17, 8.263, 24.652], [7.424, 7.117, 24.231], [7.424, 0.611, 22.641], [3.924, 0.611, 22.639], [2.175, 4.45, 23.129], [5.675, 8.265, 24.658], [9.175, 5.823, 24.599], [9.111, 4.564, 20.991], [2.032, 1.782, 20.6], [3.506, 5.01, 18.771], [3.861, 0.482, 20.519], [0.396, 0.517, 20.489], [2.428, 3.321, 19.425], [1.928, 7.072, 20.581], [7.428, 3.338, 22.835], [3.925, 5.862, 22.644], [0.428, 5.854, 22.646], [8.518, 8.849, 15.956], [0.426, 3.328, 22.837], [3.924, 7.113, 24.23], [5.672, 0.573, 24.596], [2.174, 9.698, 23.121], [7.344, 3.283, 15.986], [0.425, 8.578, 22.828], [2.178, 5.821, 24.6], [5.676, 4.454, 23.125], [0.808, 9.966, 18.773], [3.834, 6.055, 20.574], [5.598, 10.017, 20.997], [5.674, 9.702, 23.127], [9.178, 4.452, 23.128], [7.466, 9.472, 20.114], [6.84, 9.163, 13.777], [6.695, 7.696, 19.773], [3.181, 5.769, 16.946], [9.138, 7.18, 20.835], [2.173, 3.01, 24.657], [8.487, 5.517, 18.782], [3.925, 3.336, 22.84], [6.884, 6.658, 14.607], [6.85, 7.306, 17.191], [7.509, 6.007, 20.512], [2.267, 2.457, 17.506], [9.174, 0.571, 24.595], [3.926, 8.585, 22.842], [0.424, 0.604, 22.643], [5.652, 5.13, 20.885], [0.398, 7.118, 18.591], [7.424, 5.864, 22.647], [6.437, 10.32, 18.568], [2.089, 8.366, 19.004], [9.175, 3.013, 24.654], [5.673, 5.823, 24.599], [3.192, 7.678, 17.364], [7.425, 1.867, 24.224], [9.846, 10.255, 17.276], [7.424, 8.585, 22.84], [2.173, 0.568, 24.593], [3.924, 1.863, 24.225], [8.961, 7.099, 17.685], [2.354, 4.58, 21.016], [9.498, 6.088, 16.102], [0.612, 9.162, 16.245], [3.404, 1.079, 17.274], [10.156, 1.656, 18.735], [0.372, 8.533, 13.419], [5.417, 9.045, 16.089], [0.446, 4.144, 19.24], [2.444, 0.42, 13.362], [9.953, 4.627, 12.401], [4.177, 2.031, 19.24], [6.687, 1.638, 17.697], [4.942, 1.624, 16.594], [8.74, 2.319, 15.201], [4.622, 5.166, 15.883], [6.9, 8.241, 15.45], [7.643, 5.04, 11.432], [10.125, 0.899, 15.209], [9.337, 3.112, 19.605], [2.603, 0.274, 15.951], [8.367, 1.145, 16.89], [6.288, 4.783, 15.055], [7.399, 1.138, 14.494], [7.658, 2.872, 19.023], [9.004, 3.077, 13.589], [8.779, 9.052, 18.479], [5.299, 8.467, 18.108], [2.208, 9.777, 20.894]]}, "structure_after_r2SCAN": {"cell_angstrom": [10.5, 10.5, 30.0], "elements": "O O O O O O Si O O O O Si O Si O O O O O O Si Si O O O Si O O Si Si O O Si O O O Si Si O O O Si O Si O Si O O O O O Si Si Si O O Si Si O Si O Si O Si O O O Si O O O Si O Hf Hf O O Hf O Hf Hf O O Hf O O Hf O O O O O Hf Hf Hf O O O O O O Hf O Hf O O O Hf O Hf O Hf Hf Hf O O Hf O O O O O O Hf O O O O O O O O Hf O O O Hf Hf O O Hf Hf O O O W O O O O O Sc O Sc O W O W O O W O O Sc O O O O Sc O", "tags": "01110010100100101010101110010100001011001011010001100111001001001101110112221122112222222111111122212222122211122111112121111222112112212122211111111111111111111111111111", "positions_angstrom": [[5.513, 0.102, 5.655], [9.499, 0.786, 9.921], [0.269, 5.315, 14.005], [6.586, 7.232, 10.428], [1.048, 9.253, 6.418], [4.401, 6.578, 8.543], [4.349, 3.42, 9.761], [0.268, 1.223, 5.614], [8.17, 0.387, 12.198], [9.171, 1.807, 7.6], [7.974, 6.078, 5.485], [7.04, 0.286, 13.348], [6.774, 4.021, 6.464], [9.333, 6.546, 8.227], [0.238, 0.628, 12.268], [2.059, 8.61, 8.732], [9.646, 9.044, 11.09], [5.366, 3.629, 8.545], [9.162, 6.526, 9.797], [2.837, 3.448, 9.105], [5.207, 7.638, 9.516], [8.251, 4.642, 6.264], [4.937, 4.505, 10.865], [5.976, 4.283, 13.297], [10.058, 3.682, 15.971], [6.03, 10.327, 8.669], [4.247, 4.987, 6.501], [6.404, 0.25, 10.156], [10.263, 1.562, 8.752], [2.416, 8.588, 10.319], [8.074, 7.434, 7.672], [4.642, 2.486, 6.246], [9.298, 1.867, 5.98], [9.106, 3.44, 5.542], [1.999, 2.192, 11.261], [2.879, 0.58, 6.154], [5.852, 1.409, 11.151], [10.481, 8.015, 12.032], [4.71, 0.629, 8.128], [7.489, 8.835, 5.559], [3.715, 10.326, 18.602], [4.408, 0.924, 6.538], [1.348, 7.662, 11.174], [1.867, 0.739, 11.918], [7.22, 0.104, 7.615], [0.157, 5.187, 15.607], [5.75, 8.758, 8.432], [9.016, 5.047, 7.653], [2.831, 7.26, 6.598], [4.493, 1.98, 10.511], [2.269, 10.111, 10.83], [1.318, 0.357, 6.534], [1.547, 7.996, 7.324], [1.553, 3.366, 10.222], [1.61, 5.302, 16.276], [0.984, 4.552, 11.147], [7.268, 7.373, 6.239], [4.265, 6.544, 6.921], [5.669, 0.757, 12.614], [5.257, 3.793, 6.933], [1.049, 0.831, 8.071], [6.282, 4.162, 11.756], [5.643, 7.14, 6.279], [7.098, 10.354, 6.003], [6.829, 2.702, 11.27], [4.002, 8.156, 10.496], [0.276, 7.023, 7.607], [9.488, 0.119, 11.367], [9.226, 6.851, 12.143], [0.276, 2.962, 9.324], [8.124, 0.929, 5.342], [8.019, 6.582, 10.93], [4.278, 7.971, 19.731], [0.583, 2.055, 24.333], [0.584, 7.31, 24.332], [5.836, 3.208, 24.755], [9.636, 2.285, 21.156], [1.029, 10.172, 14.588], [9.338, 8.459, 24.756], [9.335, 9.894, 23.228], [0.374, 6.234, 20.529], [9.39, 10.141, 21.081], [2.329, 8.457, 24.758], [7.583, 7.311, 24.337], [7.583, 0.805, 22.747], [4.083, 0.805, 22.745], [2.334, 4.644, 23.235], [5.834, 8.459, 24.764], [9.334, 6.017, 24.705], [9.245, 4.742, 21.084], [2.175, 1.977, 20.72], [3.596, 5.207, 18.85], [4.008, 0.697, 20.621], [0.551, 0.702, 20.593], [2.567, 3.502, 19.525], [2.102, 7.276, 20.704], [7.587, 3.532, 22.94], [4.084, 6.056, 22.75], [0.587, 6.048, 22.752], [8.615, 9.056, 16.009], [0.585, 3.522, 22.943], [4.083, 7.307, 24.336], [5.831, 0.767, 24.702], [2.333, 9.892, 23.226], [7.405, 3.41, 15.993], [0.584, 8.772, 22.933], [2.336, 6.015, 24.706], [5.835, 4.648, 23.231], [0.976, 10.17, 18.854], [3.984, 6.24, 20.665], [5.746, 10.238, 21.09], [5.833, 9.896, 23.232], [9.338, 4.646, 23.234], [7.606, 9.748, 20.206], [6.9, 9.271, 13.857], [6.883, 7.959, 19.904], [3.251, 5.964, 17.024], [9.337, 7.345, 20.966], [2.332, 3.204, 24.763], [8.595, 5.75, 18.881], [4.084, 3.53, 22.946], [7.007, 6.769, 14.747], [7.006, 7.527, 17.319], [7.669, 6.246, 20.623], [2.369, 2.625, 17.626], [9.333, 0.765, 24.7], [4.085, 8.779, 22.947], [0.583, 0.798, 22.748], [5.811, 5.35, 20.976], [0.556, 7.293, 18.714], [7.583, 6.058, 22.752], [6.598, 10.566, 18.642], [2.238, 8.552, 19.109], [9.334, 3.207, 24.76], [5.832, 6.017, 24.704], [3.283, 7.863, 17.456], [7.584, 2.061, 24.329], [9.994, 10.469, 17.374], [7.583, 8.779, 22.946], [2.332, 0.762, 24.699], [4.083, 2.057, 24.331], [9.13, 7.305, 17.798], [2.499, 4.774, 21.116], [9.65, 6.284, 16.219], [0.697, 9.306, 16.328], [3.491, 1.24, 17.346], [10.291, 1.839, 18.838], [0.37, 8.622, 13.459], [5.538, 9.211, 16.195], [0.576, 4.32, 19.345], [2.471, 0.434, 13.361], [9.978, 4.697, 12.424], [4.305, 2.247, 19.345], [6.817, 1.875, 17.733], [5.027, 1.801, 16.677], [8.834, 2.46, 15.233], [4.733, 5.376, 16.012], [7.015, 8.387, 15.551], [7.643, 5.083, 11.431], [10.228, 1.053, 15.199], [9.474, 3.285, 19.727], [2.661, 0.468, 16.018], [8.532, 1.374, 16.958], [6.327, 4.912, 15.085], [7.504, 1.244, 14.536], [7.802, 3.037, 19.118], [9.077, 3.192, 13.594], [8.943, 9.275, 18.558], [5.47, 8.678, 18.214], [2.364, 9.976, 20.994]]}, "run_times": ["melt and quench of 2 cells with the learned potential PET-MAD, 64 runs (170 atoms): 4,254 to 5,451 s each on 4 vCPUs (AMD EPYC).", "r²SCAN relaxation, 128 runs (170 atoms): 150 to 1,060 s each on 16 vCPUs (AMD EPYC, Intel Xeon).", "HSE06 single point, 4 runs (170 atoms): 448 to 1,343 s each on 16 vCPUs (AMD EPYC, Intel Xeon)."]}